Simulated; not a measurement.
{"formula": "RhPu2N2", "space_group": "I4/mmm", "property": "band gap", "method": {"name": "HSE06, without phonons or spin–orbit coupling", "program": "dft", "known_error": "In our tests HSE06 left no gap in two magnets that are measured to have one of about 1 eV or more."}, "notes": ["The calculation keeps the crystal's symmetry, so it could miss a gap that needs orbitals or charges to order, or atoms to pair.", "The remaining notes are on the crystal's structure and ground state.", "A partly filled 5f shell has several states in r²SCAN, and a calculation can end in one that is up to 0.1 eV per atom above the lowest, with another gap and another ranking of the magnetic orders. In our tests, r²SCAN's volumes for metals with moments on plutonium ran from 6% too small to 10% too large.", "The ground state's moments on plutonium are the spins alone, without the orbital moments that spin–orbit coupling brings. The real moments on plutonium, and their order, may be quite different, and in many such metals they vanish.", "DFT can miss strong correlation in the 5f bands of plutonium, so the real states at the Fermi level may be quite different.", "r²SCAN can give a metal moments that are too large, or that the real one lacks, and can choose the wrong order."], "caution": "The crystal's structure or ground state is in some doubt; see the notes after the results.", "values": {"band_gap_eV": 0.0}, "structure": {"cell": {"a": 3.474, "c": 12.544}, "sites": [["Rh", "2a", 0, 0, 0], ["Pu", "4e", 0, 0, 0.3508], ["N", "4e", 0, 0, 0.1666]], "relaxed_in": "r²SCAN", "starting_structure": "a guess, made by putting other elements into another crystal's structure, and relaxing or resizing it with learned potentials"}, "ground_state": {"method": "r²SCAN", "program": "dft", "energy_above_hull_meV_per_atom": 0, "band_gap_eV": 0.0, "band_gap_with_spin_orbit_eV": 0.0, "magnetic_order": "antiferromagnetic"}, "notes_on_the_results": {"notes": ["The remaining notes are on the crystal's structure and ground state.", "In its magnetic order, a distortion strains the crystal by up to 0.6% and shifts atoms by up to 0.01 Å, which is averaged out in the structure that is given."]}, "run_times": {"this_property": ["HSE06 single point with band energies, unfinished, 2 runs (10 atoms, 96 k-points, bands at 11 k-points, spin-polarised): 5.0 h each on 16 vCPUs.", "PBEsol+U single point, 3 runs (10 atoms, 30 k-points, spin-polarised): 28 to 42 s each on 4 vCPUs (Intel Xeon), summing to 1.7 min.", "PBEsol+U search for the lowest filling of the orbitals (10 atoms, 30 k-points, spin-polarised, light settings): 7.4 min on 4 vCPUs (Intel Xeon).", "HSE06 single point with band energies (10 atoms, 96 k-points, bands at 11 k-points, spin-polarised): 22 min on 16 vCPUs (Intel Xeon).", "HSE06 single point with band energies, with its SCF unconverged, 2 runs (10 atoms, 96 k-points, bands at 11 k-points, spin-polarised): 2.5 to 3.9 min each on 16 vCPUs (Intel Xeon).", "Together these used 168 vCPU-hours."]}}